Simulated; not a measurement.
{"formula": "Cs2Ag3Br5", "space_group": "C2/m", "property": "orbital make-up of the electronic states", "method": {"name": "r²SCAN+rVV10, with Löwdin's projections of the states", "program": "our DFT code", "known_error": "In our tests on 61 crystals, our DFT code and VASP agreed within 0.05 eV on a centre and 1 point on a share nine times in ten, but another choice of orbitals often changes a share by 10 to 60% of itself, and typically moves a centre by 0.1 eV, or by 0.3 for an early metal's d and 0.7 for a metal's p."}, "notes": ["Our DFT code projects the states on free atoms' orbitals, made orthogonal by Löwdin's method, and our own script averages over energy, so counts and shares are approximate.", "A shell's centre is the mean energy of the middle 80% of its filled states, over all its element's atoms, and its marks are the means around their 10% and 90% points. Its count includes its share of the bonds, so a formally empty shell has one too.", "Energies are from the valence-band top, and states are counted down to −12 eV, or −17 for Cs 5p and Br 4p. A shell may have gaps between its marks, so its centre is a mean and needn't be a level. Weight in a distant band can pull a mark far out, and the centre too.", "The shares of the highest filled and the lowest empty state are means over any states that are degenerate with them. Those within 0.3 eV can differ, since a flatter band nearby can outweigh that state.", "The empty d shell of Cs isn't projected on, so the other atoms' shares take in part of that weight.", "These states are calculated without spin–orbit coupling, which would split Br 4p and Cs 5p.", "The remaining notes are on the crystal's structure and ground state.", "r²SCAN+rVV10 puts Cu's and Ag's filled d levels too high, so such a compound's gap is typically 1 to 2 eV too narrow, and can close."], "caution": "Some of these results are doubtful; see the notes after them.", "structure": {"cell": {"a": 15.896, "b": 4.424, "c": 9.714, "beta": 112.29}, "sites": [["Cs", "4i", 0.1739, 0, 0.7128], ["Ag", "2a", 0, 0, 0], ["Ag", "4i", 0.4463, 0, 0.7424], ["Br", "2d", 0, 0.5, 0.5], ["Br", "4i", 0.1569, 0, 0.3237], ["Br", "4i", 0.3886, 0, 0.0382]], "relaxed_in": "r²SCAN+rVV10", "starting_structure": "a calculated one, made by putting other elements into a structure from the Materials Project or the Crystallography Open Database and relaxing it with the learned potential PET-OMat"}, "values": {"filled_shells": {"Cs 5p": {"electrons_per_atom": 6.0, "centre_eV": -7.33, "lower_mark_eV": -7.5, "upper_mark_eV": -7.0}, "Ag 4d": {"electrons_per_atom": 9.9, "centre_eV": -2.39, "lower_mark_eV": -3.6, "upper_mark_eV": -0.8}, "Br 4p": {"electrons_per_atom": 5.6, "centre_eV": -2.1, "lower_mark_eV": -3.7, "upper_mark_eV": -0.5}}, "shares_within_0.3_eV_of_the_valence_band_top_percent": {"Br 4p": 61, "Ag 4d": 37, "the rest": 2}, "shares_within_0.3_eV_of_the_conduction_band_bottom_percent": {"Br 4p": 16, "Ag 4d": 1, "the rest": 83}, "shares_of_the_highest_filled_state_percent": {"Br 4p": 63, "Ag 4d": 36, "the rest": 1}, "shares_of_the_lowest_empty_state_percent": {"Br 4p": 13, "Ag 4d": 1, "the rest": 86}}, "ground_state": {"method": "r²SCAN+rVV10", "program": "our DFT code", "energy_above_hull_meV_per_atom": 8, "magnetic_order": "none"}, "notes_on_the_results": {"notes": ["The highest energy at which Cs 5p holds most of the states is −7.11 eV, and the next band begins 2.90 eV above that.", "The rest of the states lies in shells that aren't named, such as most elements' outer s, or in no orbital, as between the atoms. At the conduction-band bottom it is so large that the named shells are a poor description. Most metals' empty p shells aren't projected on, so their neighbours' counts and shares take in part of that weight."]}, "run_times": {"this_property": ["Our DFT code, r²SCAN+rVV10 single point with density of states (10 atoms, 108 k-points, 1,183-point k-mesh for the density of states): 58 s on 16 vCPUs (Intel Xeon)."]}}